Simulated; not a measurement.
{"series": "S on N's site in different crystals", "what_changes": "the host, in order of its band gap", "about": "These values are gathered from the members' own records, and the series may have further members that aren't given here. A pair of members is compared in the methods that have both. The methods disagree on it if two put it in opposite orders, each by more than any stated margin, and it's otherwise too close to tell if one is within that margin. Signs are counted likewise. A percentage is null where the mean size is within the margin. Agreement between methods doesn't show that they're right.", "quantities": [{"quantity": "the donor level, at which it stops being positive, in eV below the conduction-band bottom", "methods_and_checks": ["Each member is one guest atom in a supercell at one k-point, corrected for the cell's size, and usually by a larger cell in r²SCAN, which in narrow gaps has four. With VASP its structures were searched for in PBEsol and relaxed in r²SCAN, with rVV10 where that is named. The hybrids HSE06 and DD-RSH-CAM, in our DFT code, start mainly from those and from each other's, and r²SCAN's levels are set against HSE06's band edges, so the three aren't independent. Spin–orbit coupling is left out. Where an element has several sites, members may be on different ones. A value that isn't settled is left out, and the members' own records have further doubts. On 104 measured levels r²SCAN was 14% of the gap off on average, which passed our mark. It missed on 3d metals on a site and in Ge. On 105 measured levels HSE06 was 13% of the gap off on average, which passed our mark. It missed on 3d metals on a site, on interstitials and in Ge. On 98 measured levels DD-RSH-CAM was 16% of the gap off on average, which passed our mark. It missed on 3d metals on a site, on interstitials, in Ge, on single acceptors, on interstitial hydrogen and on 3d metals. The tests of the method as it's run here weren't blind: the calculation, and our rules for which values count, were refined after results on those cases had been seen, though nothing was fitted to them. In earlier blind tests against measurement, all three passed our mark on hydrogen and missed it on single donors, and r²SCAN passed it on 3d metals and missed it on single acceptors. A level in the gap is never negative, so the tally of signs says nothing here."], "members": [{"member": "InN (P6_3mc)", "note": "A hydrogen-like model gives it in each method.", "r²SCAN": 0.01, "HSE06": 0.0, "DD-RSH-CAM": 0.0}, {"member": "Ta3N5 (Cmcm)", "note": "A hydrogen-like model gives it in each method.", "r²SCAN": 0.0, "HSE06": 0.0, "DD-RSH-CAM": 0.0}, {"member": "GaN (P6_3mc)", "note": "A hydrogen-like model gives it in each method.", "r²SCAN": 0.03, "HSE06": 0.03, "DD-RSH-CAM": 0.03}, {"member": "YAl3N4 (Cm)", "note": "A hydrogen-like model gives it in each method.", "r²SCAN": 0.04, "HSE06": 0.04, "DD-RSH-CAM": 0.04}, {"member": "InAl7N8 (Cm)", "note": "A hydrogen-like model gives it in HSE06 and DD-RSH-CAM. It isn't settled in r²SCAN.", "HSE06": 0.05, "DD-RSH-CAM": 0.05}, {"member": "GaAl7N8 (Cm)", "note": "A spread carrier makes it less sure in HSE06 and DD-RSH-CAM. It isn't settled in r²SCAN.", "HSE06": 0.06, "DD-RSH-CAM": 0.22}, {"member": "ScAl7N8 (Cm)", "note": "It rests on a trapped carrier's orbital in r²SCAN. It isn't settled in HSE06 and DD-RSH-CAM.", "r²SCAN": 0.44}, {"member": "BN (P6_3/mmc)", "r²SCAN+rVV10": 1.62, "HSE06": 1.52, "DD-RSH-CAM": 1.88}, {"member": "AlN (P6_3mc)", "note": "A spread carrier makes it less sure in HSE06 and DD-RSH-CAM. It isn't settled in r²SCAN.", "HSE06": 0.29, "DD-RSH-CAM": 0.45}, {"member": "Si2CN4 (Aea2)", "r²SCAN": 3.14, "HSE06": 3.13, "DD-RSH-CAM": 3.88}, {"member": "Si3N4 (P6_3/m)", "note": "It is (+1/−1) in each method.", "r²SCAN": 1.81, "HSE06": 1.87, "DD-RSH-CAM": 2.22}, {"member": "BN (F-43m)", "note": "A hydrogen-like model gives it in each method.", "r²SCAN": 0.11, "HSE06": 0.11, "DD-RSH-CAM": 0.11}, {"member": "Si3N4 (P31c)", "note": "It is (+1/−1) in HSE06 and DD-RSH-CAM. It isn't settled in r²SCAN.", "HSE06": 1.94, "DD-RSH-CAM": 2.37}, {"member": "Si2ON2 (Cmc2_1)", "note": "It is (+1/−1) in each method.", "r²SCAN": 1.96, "HSE06": 1.99, "DD-RSH-CAM": 2.44}], "agreement": {"margin": 0.05, "all methods": {"on_each_member's_sign": {"agree": 8, "disagree": 0, "too_close_to_tell": 5}, "on_each_pair's_order": {"agree": 63, "disagree": 0, "too_close_to_tell": 15}}, "DD-RSH-CAM against HSE06": {"on_each_member's_sign": {"agree": 8, "disagree": 0, "too_close_to_tell": 5}, "on_each_pair's_order": {"agree": 63, "disagree": 0, "too_close_to_tell": 15}, "mean_difference": 0.205, "mean_absolute_difference_as_percent_of_the_mean_size": 24.1, "mean_absolute_difference_in_changes_between_members_as_percent_of_their_mean_size": 23.1}, "r²SCAN against HSE06": {"on_each_member's_sign": {"agree": 4, "disagree": 0, "too_close_to_tell": 4}, "on_each_pair's_order": {"agree": 22, "disagree": 0, "too_close_to_tell": 6}, "mean_difference": -0.00875, "mean_absolute_difference_as_percent_of_the_mean_size": 1.5, "mean_absolute_difference_in_changes_between_members_as_percent_of_their_mean_size": 1.8}}}, {"quantity": "the acceptor level, at which it turns negative, in eV above the valence-band top", "methods_and_checks": ["Each member is one guest atom in a supercell at one k-point, corrected for the cell's size, and usually by a larger cell in r²SCAN, which in narrow gaps has four. With VASP its structures were searched for in PBEsol and relaxed in r²SCAN, with rVV10 where that is named. The hybrids HSE06 and DD-RSH-CAM, in our DFT code, start mainly from those and from each other's, and r²SCAN's levels are set against HSE06's band edges, so the three aren't independent. Spin–orbit coupling is left out. Where an element has several sites, members may be on different ones. A value that isn't settled is left out, and the members' own records have further doubts. On 104 measured levels r²SCAN was 14% of the gap off on average, which passed our mark. It missed on 3d metals on a site and in Ge. On 105 measured levels HSE06 was 13% of the gap off on average, which passed our mark. It missed on 3d metals on a site, on interstitials and in Ge. On 98 measured levels DD-RSH-CAM was 16% of the gap off on average, which passed our mark. It missed on 3d metals on a site, on interstitials, in Ge, on single acceptors, on interstitial hydrogen and on 3d metals. The tests of the method as it's run here weren't blind: the calculation, and our rules for which values count, were refined after results on those cases had been seen, though nothing was fitted to them. In earlier blind tests against measurement, all three passed our mark on hydrogen and missed it on single donors, and r²SCAN passed it on 3d metals and missed it on single acceptors. A level in the gap is never negative, so the tally of signs says nothing here."], "members": [{"member": "InN (P6_3mc)", "note": "None is counted, though there may be one, in each method."}, {"member": "Ta3N5 (Cmcm)", "note": "None is counted, though there may be one, in each method."}, {"member": "GaN (P6_3mc)", "note": "None is counted, though there may be one, in each method."}, {"member": "YAl3N4 (Cm)", "note": "None was found in each method."}, {"member": "InAl7N8 (Cm)", "note": "None is counted, though there may be one, in each method."}, {"member": "GaAl7N8 (Cm)", "note": "None was found in HSE06 and DD-RSH-CAM. None is counted, though there may be one, in r²SCAN."}, {"member": "ScAl7N8 (Cm)", "note": "None is counted, though there may be one, in each method."}, {"member": "BN (P6_3/mmc)", "r²SCAN+rVV10": 4.4, "HSE06": 4.4, "DD-RSH-CAM": 5.25}, {"member": "AlN (P6_3mc)", "note": "None was found in HSE06. None is counted, though there may be one, in r²SCAN and DD-RSH-CAM."}, {"member": "Si2CN4 (Aea2)", "r²SCAN": 3.26, "HSE06": 3.2, "DD-RSH-CAM": 4.39}, {"member": "Si3N4 (P6_3/m)", "note": "It is (+1/−1) in each method.", "r²SCAN": 3.96, "HSE06": 3.9, "DD-RSH-CAM": 4.65}, {"member": "BN (F-43m)", "note": "None is counted, though there may be one, in each method."}, {"member": "Si3N4 (P31c)", "note": "It is (+1/−1) in HSE06 and DD-RSH-CAM. It isn't settled in r²SCAN.", "HSE06": 4.19, "DD-RSH-CAM": 4.89}, {"member": "Si2ON2 (Cmc2_1)", "note": "It is (+1/−1) in each method.", "r²SCAN": 4.66, "HSE06": 4.6, "DD-RSH-CAM": 5.69}], "agreement": {"margin": 0.05, "all methods": {"on_each_member's_sign": {"agree": 5, "disagree": 0}, "on_each_pair's_order": {"agree": 10, "disagree": 0}}, "DD-RSH-CAM against HSE06": {"on_each_member's_sign": {"agree": 5, "disagree": 0}, "on_each_pair's_order": {"agree": 10, "disagree": 0}, "mean_difference": 0.916, "mean_absolute_difference_as_percent_of_the_mean_size": 22.6, "mean_absolute_difference_in_changes_between_members_as_percent_of_their_mean_size": 40.0}, "r²SCAN against HSE06": {"on_each_member's_sign": {"agree": 3, "disagree": 0}, "on_each_pair's_order": {"agree": 3, "disagree": 0}, "mean_difference": 0.06, "mean_absolute_difference_as_percent_of_the_mean_size": 1.5, "mean_absolute_difference_in_changes_between_members_as_percent_of_their_mean_size": 0.0}}}, {"quantity": "formation energy from the elements at 0 K, with the Fermi level in mid-gap, in eV", "methods_and_checks": ["The guest comes from its element at 0 K, and any atom that it replaces returns to its own, so no compound limits their chemical potentials. The Fermi level is in the middle of HSE06's gap, and each method has its own lowest charge there. The elements have r²SCAN's structures and magnetic orders in each method, but for weak moments and moves worth under 0.05 eV, and any change that r²SCAN found in a larger supercell is added in each. Unless it's noted otherwise, the r²SCAN and rev-vdW-DF2 values are VASP's, shifted by our DFT code's difference from it on single points in r²SCAN. The HSE06 value comes from the same code and supercells as its levels, with no dispersion forces. The rev-vdW-DF2 value comes from single points in VASP on r²SCAN's structures and spins, at each charge within 0.5 eV of the lowest in r²SCAN. HSE06's and rev-vdW-DF2's formation energies haven't been checked against measurements."], "members": [{"member": "InN (P6_3mc)", "r²SCAN": -1.87, "HSE06": -2.1, "rev-vdW-DF2": -1.62}, {"member": "Ta3N5 (Cmcm)", "r²SCAN": 0.7, "HSE06": 0.46, "rev-vdW-DF2": 0.69}, {"member": "GaN (P6_3mc)", "note": "The shift of VASP's values is 0.21 eV downwards.", "r²SCAN": 0.59, "HSE06": 0.46, "rev-vdW-DF2": 0.73}, {"member": "YAl3N4 (Cm)", "r²SCAN": -1.18, "HSE06": -1.4, "rev-vdW-DF2": -0.8}, {"member": "InAl7N8 (Cm)", "r²SCAN": 0.82, "HSE06": 0.65, "rev-vdW-DF2": 1.02}, {"member": "Al7BN8 (Cm)", "r²SCAN": 1.89, "HSE06": 1.7, "rev-vdW-DF2": 2.02}, {"member": "GaAl7N8 (Cm)", "r²SCAN": 2.13, "HSE06": 1.95, "rev-vdW-DF2": 2.26}, {"member": "ScAl7N8 (Cm)", "r²SCAN": 1.08, "HSE06": 0.88, "rev-vdW-DF2": 1.3}, {"member": "BN (P6_3/mmc)", "r²SCAN+rVV10": 4.79, "HSE06": 4.75, "rev-vdW-DF2": 4.76}, {"member": "AlN (P6_3mc)", "r²SCAN": 2.32, "HSE06": 2.15, "rev-vdW-DF2": 2.44}, {"member": "Si2CN4 (Aea2)", "r²SCAN": 2.48, "HSE06": 2.51, "rev-vdW-DF2": 2.41}, {"member": "Si3N4 (P6_3/m)", "r²SCAN": 4.15, "HSE06": 4.03, "rev-vdW-DF2": 4.23}, {"member": "BN (F-43m)", "r²SCAN": 6.01, "HSE06": 5.82, "rev-vdW-DF2": 5.98}, {"member": "Si3N4 (P31c)", "r²SCAN": 4.15, "HSE06": 4.0, "rev-vdW-DF2": 4.13}, {"member": "Si2ON2 (Cmc2_1)", "r²SCAN": 3.78, "HSE06": 3.74, "rev-vdW-DF2": 3.58}], "agreement": {"margin": 0.1, "all methods": {"on_each_member's_sign": {"agree": 15, "disagree": 0}, "on_each_pair's_order": {"agree": 102, "disagree": 0, "too_close_to_tell": 3}}, "rev-vdW-DF2 against HSE06": {"on_each_member's_sign": {"agree": 15, "disagree": 0}, "on_each_pair's_order": {"agree": 102, "disagree": 0, "too_close_to_tell": 3}, "mean_difference": 0.235, "mean_absolute_difference_as_percent_of_the_mean_size": 11.1, "mean_absolute_difference_in_changes_between_members_as_percent_of_their_mean_size": 9.2}, "r²SCAN against HSE06": {"on_each_member's_sign": {"agree": 14, "disagree": 0}, "on_each_pair's_order": {"agree": 89, "disagree": 0, "too_close_to_tell": 2}, "mean_difference": 0.157, "mean_absolute_difference_as_percent_of_the_mean_size": 7.1, "mean_absolute_difference_in_changes_between_members_as_percent_of_their_mean_size": 3.1}}}]}